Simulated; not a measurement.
{"material": "ZrSSe (S–Zr–Se from the bottom) on PtSe₂, parallel", "series": ["One layer on PtSe₂, parallel, on a common lattice: the upper layer changes", "ZrSSe (S–Zr–Se from the bottom) on one layer, parallel, on a common lattice: the lower layer changes"], "method": "Plane-wave PAW DFT in VASP, with static nuclei and a dipole correction, for a free-standing stack. It's relaxed in r²SCAN+rVV10 at 400 eV and 12×12 k-points, and again in each of rev-vdW-DF2, optB86b-vdW and LDA, on that method's own lattice. The layers are strained to one lattice, at which their tensions cancel, so there is no moiré. HSE06-D3(BJ) gives single points on the r²SCAN+rVV10 structures, at 350 eV and 9×9 k-points. Levels are generalised Kohn–Sham ones, on the mesh and the lines of symmetry, or for HSE06 on its mesh and at the main method's edges and valleys. Spin–orbit coupling is left out unless it's named, and starts with spin were tried in r²SCAN+rVV10. Each layer's type of structure is assumed, and it may never have been made in that form. The whole upper layer is shifted along the cell's long diagonal, and at each shift only its mean place in the plane is held. Each stacking keeps its symmetry, which in the hollows is threefold. Barriers and stresses are read from a Fourier series through those energies and slopes. Real bilayers switch by moving their walls, so the barrier gives no coercive field. The FFT grids are set by hand, so that compared runs share them, and VASP warns wherever one is under its accurate size.", "definitions": "In the eclipsed stacking the facing anions lie over each other, and the hollow ones are a third and two thirds of the cell's long diagonal from it. A stacking's letters are its planes' sites from the bottom, with capitals for the anions and a space between layers. Two layers are parallel if the sites run the same way from the first plane of each to its second. The binding energy is against the layers alone on the same lattice, per area of one interface, and a spacing is between the facing planes of atoms. The potential's step is the electrostatic potential in the vacuum above less that below, and so is positive where the dipole points up. An electron's vacuum level is that much higher below than above. The polarisation is the dipole per area, which is ε₀ times the step. The moved electrons are those that cross the middle of a gap as the layers are put together.", "known_errors": ["Against measurements, r²SCAN+rVV10's mean absolute error, as a share of their mean, is 16% for the steps of BN's and four dichalcogenides' parallel stacks of 2 to 6 layers (chiefly Wang et al., arXiv:2108.07659, and Cao et al., arXiv:2407.20303; 14 values, mostly too low; 18% in changes between like cases, with 13 of 16 the right way; mark met); 2.8% for a BN bilayer's steps up to 1.7 GPa (arXiv:2609.30491; 5 values, mostly too high; 13% in changes between like cases, with 10 of 10 the right way; mark met); 6% for the splittings at K between the layers of WSe₂ (2 values; 36% in changes between like cases, with 1 of 1 the right way; mark met); 7% for bilayers' shear modes (10 values, mostly too low; 29% in changes between like cases, with 4 of 4 the right way; mark met); 6% for their breathing modes (7 values, mostly too low; 48% in changes between like cases, with 5 of 5 the right way; mark met); 51% for a shear wall's width in WS₂ (Weston et al., arXiv:1911.12664, who don't define it; 1 value, too high; mark missed); 0.3% for hexagonal layers' lattice constants, against their bulk crystals' (11 values, mostly too high; 2.2% in changes between like cases, with 53 of 53 the right way; mark met); 1.6% for the distances between layers' middles, against their bulk crystals' (13 values, mostly too high; 3.4% in changes between like cases, with 67 of 67 the right way; mark met). The marks are our own, and were set beforehand.", "Barriers and binding energies weren't checked against measurements. In an early sample of these bilayers, the bridge's energy differs from the RPA's by 6% (40 cases, and 30% at worst) in r²SCAN+rVV10, and by 77% (40 cases, mostly above, and 124% at worst) in HSE06-D3(BJ). Neither the RPA nor HSE06-D3(BJ) has its own spacings, on which that energy depends steeply.", "The LDA has no long-range dispersion. Its binding energies in an early sample of bilayers differ from r²SCAN+rVV10's by 34% (144 cases, mostly below, and 50% at worst).", "In an early sample, Quantum ESPRESSO differs from VASP by 7% (47 cases, mostly below, and at worst −9.9 against +1.9 mV) in the step, and 11% (56 cases, mostly below, and 18% at worst) in the bridge's energy. Each such percentage is the sum of the differences' sizes over the sum of the values'. A later case can differ by more than the sample's worst.", "A Janus layer's own step differs between the codes through Quantum ESPRESSO's potentials, which were made for PBE. In one MoSSe layer its step is 11% under VASP's with PseudoDojo's and 5% over with SG15's, while harder potentials move VASP's by under 2%.", "Band edges and gaps weren't checked against measurements. These methods' gaps, HSE06's included, are usually under a free layer's quasiparticle gap."], "layers_from_the_bottom": [{"layer": "PtSe₂", "structure": "octahedral (T)", "r²SCAN+rVV10": {"own_lattice_constant_A": 3.687, "strain_percent": 0.59, "size_of_its_own_step_V": 0.0}}, {"layer": "ZrSSe (S–Zr–Se from the bottom)", "structure": "octahedral (T)", "r²SCAN+rVV10": {"own_lattice_constant_A": 3.733, "strain_percent": -0.65, "size_of_its_own_step_V": 0.059}}], "symmetry": "The two hollow stackings aren't related by symmetry, so they can differ in energy, and their dipoles needn't be opposite.", "lattice_constant_A": {"r²SCAN+rVV10": 3.709, "rev-vdW-DF2": 3.713, "optB86b-vdW": 3.709, "LDA": 3.668}, "binding_energy_in_the_lower_hollow_meV_per_A2": {"r²SCAN+rVV10": 18.42, "LDA": 14.48}, "stackings": {"first hollow": {"sites": "AbC AbC", "spacing_A": {"r²SCAN+rVV10": 2.988, "rev-vdW-DF2": 2.875, "optB86b-vdW": 2.882, "LDA": 2.709}, "potential's_step_mV": {"r²SCAN+rVV10": -17.3, "rev-vdW-DF2": -3.9, "optB86b-vdW": -9.5, "LDA": -24.5, "HSE06-D3(BJ)": 23.6}, "upward_force_left_on_the_upper_layer_eV_per_A_per_cell": {"HSE06-D3(BJ)": -0.138}, "electrons_moved_up_1e12_per_cm2": {"r²SCAN+rVV10": [-1.02]}, "shear_mode_of_rigid_layers_per_cm": {"r²SCAN+rVV10": 17.7, "rev-vdW-DF2": 18.9, "optB86b-vdW": 18.8, "LDA": 21.3}, "breathing_mode_of_rigid_layers_per_cm": {"r²SCAN+rVV10": 30.0, "rev-vdW-DF2": 31.5, "optB86b-vdW": 31.2, "LDA": 35.3}, "gap_eV": {"r²SCAN+rVV10": 0.725, "rev-vdW-DF2": 0.42, "optB86b-vdW": 0.424, "LDA": 0.283, "HSE06": 1.073}, "valence_and_conduction_edges_against_the_vacuum_above_eV": {"r²SCAN+rVV10": [-5.968, -5.244], "rev-vdW-DF2": [-5.818, -5.398], "optB86b-vdW": [-5.78, -5.356], "LDA": [-5.767, -5.484], "HSE06": [-6.132, -5.058]}, "their_places": {"r²SCAN+rVV10": ["0.21 of the way from Γ to K, with 85% and 15% on the layers from the bottom", "M, with 2% and 98% on the layers from the bottom"], "rev-vdW-DF2 with spin–orbit coupling": ["0.21 of the way from Γ to K, with 90% and 10% on the layers from the bottom", "M, with 2% and 98% on the layers from the bottom"], "HSE06": ["Γ, with 98% and 2% on the layers from the bottom", "M, with 1% and 99% on the layers from the bottom"]}}, "second hollow": {"sites": "AbC BcA", "energy_over_the_first_hollow_meV_per_cell": {"r²SCAN+rVV10": 16.7, "optB86b-vdW": 24.81, "LDA": 35.86, "HSE06-D3(BJ)": 32.92}, "spacing_A": {"r²SCAN+rVV10": 3.114, "rev-vdW-DF2": 3.029, "optB86b-vdW": 3.032, "LDA": 2.895}, "potential's_step_mV": {"r²SCAN+rVV10": -109.7, "rev-vdW-DF2": -117.2, "optB86b-vdW": -115.1, "LDA": -192.9, "HSE06-D3(BJ)": -79.4}, "upward_force_left_on_the_upper_layer_eV_per_A_per_cell": {"HSE06-D3(BJ)": -0.13}, "electrons_moved_up_1e12_per_cm2": {"r²SCAN+rVV10": [1.44]}, "shear_mode_of_rigid_layers_per_cm": {"r²SCAN+rVV10": 13.1, "rev-vdW-DF2": 12.7, "optB86b-vdW": 12.8, "LDA": 12.8}, "breathing_mode_of_rigid_layers_per_cm": {"r²SCAN+rVV10": 29.4, "rev-vdW-DF2": 29.6, "optB86b-vdW": 29.6, "LDA": 31.0}, "gap_eV": {"r²SCAN+rVV10": 0.851, "rev-vdW-DF2": 0.574, "rev-vdW-DF2 with spin–orbit coupling": 0.401, "optB86b-vdW": 0.569, "LDA": 0.505, "HSE06": 1.172}, "valence_and_conduction_edges_against_the_vacuum_above_eV": {"r²SCAN+rVV10": [-6.084, -5.234], "rev-vdW-DF2": [-5.957, -5.383], "rev-vdW-DF2 with spin–orbit coupling": [-5.78, -5.379], "optB86b-vdW": [-5.911, -5.342], "LDA": [-5.967, -5.463], "HSE06": [-6.221, -5.048]}, "their_places": {"r²SCAN+rVV10": ["0.21 of the way from Γ to K, with 86% and 14% on the layers from the bottom", "M, with 1% and 99% on the layers from the bottom"], "rev-vdW-DF2 with spin–orbit coupling": ["Γ, with 92% and 8% on the layers from the bottom", "M, with 2% and 98% on the layers from the bottom"], "HSE06": ["Γ, with 97% and 3% on the layers from the bottom", "M, with 1% and 99% on the layers from the bottom"]}}, "bridge": {"sites": "midway between the hollows", "energy_over_the_first_hollow_meV_per_cell": {"r²SCAN+rVV10": 25.32, "LDA": 38.41, "HSE06-D3(BJ)": 47.44}, "spacing_A": {"r²SCAN+rVV10": 3.172, "LDA": 2.923}, "potential's_step_mV": {"r²SCAN+rVV10": -86.3, "LDA": -151.6, "HSE06-D3(BJ)": -48.5}, "upward_force_left_on_the_upper_layer_eV_per_A_per_cell": {"HSE06-D3(BJ)": -0.129}}, "eclipsed": {"sites": "AbC CaB", "energy_over_the_first_hollow_meV_per_cell": {"r²SCAN+rVV10": 86.65, "optB86b-vdW": 93.26, "LDA": 93.6, "HSE06-D3(BJ)": 154.3}, "spacing_A": {"r²SCAN+rVV10": 3.672, "rev-vdW-DF2": 3.559, "optB86b-vdW": 3.558, "LDA": 3.45}, "potential's_step_mV": {"r²SCAN+rVV10": -160.5, "rev-vdW-DF2": -178.3, "optB86b-vdW": -176.3, "LDA": -269.1, "HSE06-D3(BJ)": -117.8}, "upward_force_left_on_the_upper_layer_eV_per_A_per_cell": {"HSE06-D3(BJ)": -0.107}}}, "sliding_between_the_hollows": {"change_in_the_step_from_the_first_to_the_second_mV": {"r²SCAN+rVV10": -92.5, "rev-vdW-DF2": -113.3, "optB86b-vdW": -105.6, "LDA": -168.4, "HSE06-D3(BJ)": -103.0}, "half_the_change_in_polarisation_pC_per_m": {"r²SCAN+rVV10": 0.409, "rev-vdW-DF2": 0.501, "optB86b-vdW": 0.468, "LDA": 0.745, "HSE06-D3(BJ)": 0.456}, "methods_agree_on_that_change's_sign": "yes", "methods_agree_on_the_lower_hollow": "yes", "barrier_from_the_lower_hollow_meV_per_cell": {"r²SCAN+rVV10": 26.0, "LDA": 41.48}, "barrier_from_the_lower_hollow_meV_per_A2": {"r²SCAN+rVV10": 2.182, "LDA": 3.56}, "barrier_from_the_higher_hollow_meV_per_cell": {"r²SCAN+rVV10": 9.3, "LDA": 5.62}, "largest_shear_stress_out_of_the_lower_hollow_MPa": {"r²SCAN+rVV10": 467.0, "optB86b-vdW": 549.0, "LDA": 712.0}}, "r²SCAN+rVV10_along_the_long_diagonal": {"shift_from_the_eclipsed_stacking_A": [0.0, 1.071, 2.141, 2.677, 3.212, 3.747, 4.283, 5.353], "energy_meV_per_cell": [86.65, 56.72, 0.0, 13.03, 25.32, 23.04, 16.7, 58.54], "spacing_A": [3.672, 3.397, 2.988, 3.076, 3.172, 3.162, 3.114, 3.417], "potential's_step_mV": [-160.5, -129.8, -17.3, -51.4, -86.3, -103.1, -109.7, -135.4]}, "r²SCAN+rVV10_structure_in_the_first_hollow": {"cell_A": [[3.2119, -1.8544, 0.0], [3.2119, 1.8544, 0.0], [0.0, 0.0, 23.0]], "fractional_positions": {"Se": "0.0000 0.0000 0.3120; 0.6667 0.6667 0.4262; 0.6667 0.6667 0.6881", "Pt": "0.3333 0.3333 0.3693", "S": "0.0000 0.0000 0.5561", "Zr": "0.3333 0.3333 0.6172"}}, "run_times": ["r²SCAN+rVV10 relaxation in VASP, 15 runs (3 to 6 atoms): 47 to 369 s each on 8 vCPUs (AMD EPYC, Intel Xeon).", "r²SCAN+rVV10 relaxation in VASP, 6 runs (6 atoms): 354 to 513 s each on 16 vCPUs (AMD EPYC, Intel Xeon).", "r²SCAN+rVV10 single point and bands in VASP, 2 runs (6 atoms): 114 to 123 s each on 16 vCPUs (AMD EPYC).", "r²SCAN+rVV10 single points in VASP, 2 runs (6 atoms): 549 to 1,082 s each on 8 vCPUs (AMD EPYC).", "rev-vdW-DF2 relaxation in VASP, 18 runs (3 to 6 atoms): 19 to 599 s each on 8 vCPUs (AMD EPYC, Intel Xeon).", "rev-vdW-DF2 single point and bands in VASP, 2 runs (6 atoms): 189 to 197 s each on 8 vCPUs (AMD EPYC).", "rev-vdW-DF2 single point and bands with spin–orbit coupling in VASP, 2 runs (6 atoms): 210 to 247 s each on 16 vCPUs (AMD EPYC, Intel Xeon).", "rev-vdW-DF2 single points in VASP, 2 runs (6 atoms): 197 to 300 s each on 8 vCPUs (AMD EPYC).", "optB86b-vdW relaxation in VASP, 18 runs (3 to 6 atoms): 28 to 625 s each on 8 vCPUs (AMD EPYC, Intel Xeon).", "optB86b-vdW single point and bands in VASP, 2 runs (6 atoms): 131 to 138 s each on 8 vCPUs (Intel Xeon).", "optB86b-vdW single points in VASP, 2 runs (6 atoms): 216 to 277 s each on 8 vCPUs (AMD EPYC, Intel Xeon).", "LDA relaxation in VASP, 18 runs (3 to 6 atoms): 21 to 713 s each on 8 vCPUs (AMD EPYC, Intel Xeon).", "LDA single point and bands in VASP, 2 runs (6 atoms): 95 to 97 s each on 8 vCPUs (AMD EPYC).", "LDA single points in VASP, 2 runs (6 atoms): 212 to 327 s each on 8 vCPUs (AMD EPYC).", "HSE06-D3(BJ) single point in VASP, 4 runs (6 atoms): 835 to 1,649 s each on 32 vCPUs (AMD EPYC, Intel Xeon).", "r²SCAN+rVV10 single points with spin in VASP, 2 runs (6 atoms): 495 to 636 s each on 8 vCPUs (AMD EPYC, Intel Xeon).", "r²SCAN+rVV10 single points of the layers, together and alone, in VASP, 2 runs (6 atoms): 195 to 197 s each on 8 vCPUs (AMD EPYC, Intel Xeon)."]}